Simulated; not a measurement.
{"formula": "Ni2VGa", "space_group": "Fm-3m", "property": "relaxed structure and formation energy", "method": {"name": "r²SCAN", "program": "dft", "known_error": "On alloys and other crystals with few anions or none in our tests, it missed measured formation enthalpies by 0.05 eV per atom and volumes by 1.5% on average."}, "notes": ["A learned potential took the relaxation's first steps, and DFT finished it. No distortion of lower symmetry was looked for, except any that an order of spins or orbitals brings, so the crystal may be unstable against one.", "The hull is built from a list of measured and predicted phases of these elements, in the same method. Most of those were relaxed by a learned potential and then loosely by DFT, which in a few left the potential's cell as it was.", "In our tests the cohesive energies of 22 transition metals missed by 0.4 eV per atom on average, and a compound carries its elements' errors in proportion.", "The states at the Fermi level are averaged over about 0.1 eV.", "This is the lowest state found from seven collinear starts."], "values": {"formation_energy_eV_per_atom": -0.304, "energy_above_hull_meV_per_atom": 15, "cohesive_energy_eV_per_atom": 4.51, "band_gap_eV": 0.0, "states_at_fermi_level_per_eV_per_atom": 0.71, "unenhanced_sommerfeld_coefficient_mJ_per_K2_per_mol_of_atoms": 1.68, "density_g_per_cm3": 8.36, "volume_Å3_per_atom": 11.83, "magnetic_order": "none", "dimensions_of_bonding": 3, "is_polar": false, "nearest_neighbours_Å": {"Ni–Ga": 2.49, "Ni–V": 2.49}, "neighbours": {"Ni": "4 Ga at 2.49 Å, 4 V at 2.49 Å and 6 Ni at 2.87 Å", "V": "8 Ni at 2.49 Å and 6 Ga at 2.87 Å", "Ga": "8 Ni at 2.49 Å and 6 V at 2.87 Å"}, "lowest_mixture_of_other_formulas": [{"formula": "VNiGa", "space_group": "P6_3/mmc", "share_of_atoms": 0.6, "formation_energy_eV_per_atom": -0.346, "structure_is_from": "Alexandria"}, {"formula": "VNi6Ga", "space_group": "P4/mmm", "share_of_atoms": 0.4, "formation_energy_eV_per_atom": -0.279, "structure_is_from": "the Materials Project"}], "energy_above_that_mixture_meV_per_atom": 15}, "measured": ["Measured at an unlisted temperature: a = 5.806 Å (Dopovidi Akademii Nauk Ukrains'koi RSR, page 1329, 1962; COD 1522462). The relaxed volume is 3.3% smaller.", "Measured: volume 12.23 Å³/atom (diffraction)."], "structure": {"cell": {"a": 5.741}, "sites": [["Ni", "8c", 0.25, 0.25, 0.25], ["V", "4a", 0, 0, 0], ["Ga", "4b", 0.5, 0.5, 0.5]], "relaxed_in": "r²SCAN", "before_relaxation": {"source": "a measured one from the Crystallography Open Database", "space_group": "Fm-3m", "cell": {"a": 5.806}, "sites": [["Ni", "8c", 0.25, 0.25, 0.25], ["V", "4a", 0, 0, 0], ["Ga", "4b", 0.5, 0.5, 0.5]]}}, "notes_on_the_results": {"notes": ["The formation energy is relative to ferromagnetic fcc Ni, bcc V and α-Ga.", "Another structure of this formula, one built by analogy with a form of Ni₂MnGa, in space group I4/mmm, lies 4 meV per atom below the crystal, which counts as a tie, and has nearly the same volume.", "The relaxed crystal is itself among the listed phases, one from the Materials Project, and the Materials Project or the COD lists a sample in its space group."]}, "run_times": {"relaxation_and_ground_state": ["r²SCAN single point, 13 runs: from 2 s (4 atoms, 9×9×9 k-mesh, light settings) to 87 s (8 atoms, 432 k-points, spin-polarised, light settings) on 4 vCPUs, summing to 6.1 min.", "r²SCAN relaxation, 2 runs (4 atoms, 4 steps): 21 s (9×9×9 k-mesh) and 31 s (16×16×16 k-mesh) on 4 vCPUs (Intel Xeon).", "r²SCAN relaxation, 2 runs (4 atoms, 16×16×16 k-mesh, spin-polarised, 4 steps): 27 to 57 s each on 16 vCPUs (Intel Xeon).", "r²SCAN single point with band energies (4 atoms, 1,024 k-points, bands at 145 k-points): 14 s on 4 vCPUs (Intel Xeon).", "Together these used 51 vCPU-minutes."]}}